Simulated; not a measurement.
{"formula": "Ba2Sr3InAl5", "space_group": "P-6m2", "property": "orbital make-up of the electronic states", "method": {"name": "r²SCAN, with Löwdin's projections of the states", "program": "our DFT code", "known_error": "In our tests on 61 crystals, our DFT code and VASP agreed within 0.05 eV on a centre and 1 point on a share nine times in ten, but another choice of orbitals often changes a share by 10 to 60% of itself, and typically moves a centre by 0.1 eV, or by 0.3 for an early metal's d and 0.7 for a metal's p."}, "notes": ["Our DFT code projects the states on free atoms' orbitals, made orthogonal by Löwdin's method, and our own script averages over energy, so counts and shares are approximate.", "A shell's centre is the mean energy of the middle 80% of its filled states, over all its element's atoms, and its marks are the means around their 10% and 90% points. Its count includes its share of the bonds, so a formally empty shell has one too.", "Energies are from the Fermi level, and states are counted down to −17 eV. A shell may have gaps between its marks, so its centre is a mean and needn't be a level. Weight in a distant band can pull a mark far out, and the centre too.", "Densities of states are of both spins, and are converged to about 5%, except beside narrow peaks and in dips. Those at the Fermi level are averaged over about 0.1 eV, so beside a steep edge they take in its tail.", "The rest of the states lies in shells that aren't named, such as most elements' outer s, or in no orbital, as between the atoms. Most metals' empty p shells aren't projected on, so their neighbours' counts and shares take in part of that weight.", "The empty d shells of Ba and Sr are projected on for the shares, and not for the counts.", "The d shells of Ba and Sr are wide enough to take in part of the neighbours' states, so their weight at the Fermi level can be too high.", "These states are calculated without spin–orbit coupling, which would split Ba 5p and In 5p."], "values": {"filled_shells": {"Ba 5p": {"electrons_per_atom": 6.0, "centre_eV": -14.17, "lower_mark_eV": -14.3, "upper_mark_eV": -14.1}, "In 5s": {"electrons_per_atom": 1.6, "centre_eV": -4.82, "lower_mark_eV": -5.1, "upper_mark_eV": -3.9}, "In 5p": {"electrons_per_atom": 3.4, "centre_eV": -0.59, "lower_mark_eV": -1.6, "upper_mark_eV": -0.1}, "Al 3p": {"electrons_per_atom": 2.6, "centre_eV": -2.3, "lower_mark_eV": -6.1, "upper_mark_eV": -0.5}}, "states_at_the_fermi_level_per_eV_per_atom": 0.67, "mean_states_per_eV_per_atom_in_ranges_from_the_fermi_level": {"−1.5 to 0 eV": 0.68, "−0.3 to 0 eV": 0.79, "0 to 0.3 eV": 0.51, "0 to 1.5 eV": 0.54}, "shares_at_the_fermi_level_percent": {"In 5p": 29, "Al 3p": 26, "Sr 4d": 22, "Ba 5d": 16, "the rest": 8}, "states_at_the_fermi_level_per_eV_per_atom_of_its_element": {"Ba 5d": 0.57, "Sr 4d": 0.53, "In 5s": 0.011, "In 5p": 2.12, "Al 3p": 0.38}}, "structure": {"cell": {"a": 5.942, "c": 11.029}, "sites": [["Ba", "2g", 0, 0, 0.1979], ["Sr", "1c", "1/3", "2/3", 0], ["Sr", "2i", "2/3", "1/3", 0.3305], ["In", "1e", "2/3", "1/3", 0], ["Al", "2h", "1/3", "2/3", 0.3151], ["Al", "3k", 0.1593, 0.8407, 0.5]], "relaxed_in": "r²SCAN", "starting_structure": "a calculated one from the Open Quantum Materials Database"}, "ground_state": {"method": "r²SCAN", "program": "our DFT code", "energy_above_hull_meV_per_atom": 0, "magnetic_order": "none"}, "notes_on_the_results": {"notes": ["Within 1.5 eV of the Fermi level the density of states, per eV and atom and averaged over about 0.1 eV, is highest (0.90) at −1.30 eV. It stays above half of that from −1.53 to −0.73 eV, which reaches beyond those 1.5 eV. Within 1.5 eV of the Fermi level it is lowest (0.17) at +0.50 eV."]}, "run_times": {"this_property": ["Our DFT code, r²SCAN single point with density of states, 2 runs (11 atoms, 196 k-points, 1,014-point k-mesh for the density of states): 31 to 35 s each on 16 vCPUs (AMD EPYC).", "Of these, the runs added for the analysis of the shells (methods run: r²SCAN) used 8.3 vCPU-minutes.", "Of these, the runs added for the analysis of the Fermi level (methods run: r²SCAN) used 9.3 vCPU-minutes.", "A calculation may also rest on runs that weren't added for it."]}}